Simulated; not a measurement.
{"formula": "Pd3Zn2Al", "space_group": "P-3m1", "property": "electric field gradients and quadrupole couplings", "method": {"name": "r²SCAN", "program": "our DFT code", "known_error": "In our tests on 74 crystals, 83 quadrupole couplings of various elements lay typically 10% from the measured ones, and within 25% four times in five, though small ones can be far off."}, "notes": ["The gradients are for atoms at rest. Vzz is the tensor's principal value of largest size. A coupling is the size of eQVzz/h, for the isotope's tabulated quadrupole moment Q (Stone, IAEA, INDC(NDS)-0833, 2021). A site's number counts its element's sites in the structure's order."], "caution": "Some of these results are doubtful; see the notes after them.", "structure": {"cell": {"a": 4.293, "c": 5.266}, "sites": [["Pd", "1a", 0, 0, 0], ["Pd", "2d", "1/3", "2/3", 0.3412], ["Zn", "2d", "1/3", "2/3", 0.8397], ["Al", "1b", 0, 0, 0.5]], "relaxed_in": "r²SCAN", "starting_structure": "a calculated one from the Alexandria database"}, "values": {"sites": {"Pd1": {"Vzz_1e21_V_per_m2": 1.9, "asymmetry": 0.0, "isotope": "105Pd", "quadrupole_coupling_size_MHz": 30.3, "highest_NQR_line_MHz": 9.09}, "Pd2": {"Vzz_1e21_V_per_m2": -1.01, "asymmetry": 0.0, "isotope": "105Pd", "quadrupole_coupling_size_MHz": 16.1, "highest_NQR_line_MHz": 4.84}, "Zn": {"Vzz_1e21_V_per_m2": -0.24, "asymmetry": 0.0, "isotope": "67Zn", "quadrupole_coupling_size_MHz": 0.711, "highest_NQR_line_MHz": 0.213}, "Al": {"Vzz_1e21_V_per_m2": 0.29, "asymmetry": 0.0, "Vzz_axis": "along c (towards a neighbouring Pd)", "isotope": "27Al", "quadrupole_coupling_size_MHz": 1.03, "highest_NQR_line_MHz": 0.31}}}, "ground_state": {"method": "r²SCAN", "program": "our DFT code", "energy_above_hull_meV_per_atom": 13, "magnetic_order": "none"}, "notes_on_the_results": {"notes": ["By Löwdin's projections, Al's p orbital along the axis of Vzz holds 0.88 electrons, and the two across it 0.88 each on average. These counts move charge from anions to cations, so they compare only between sites with like neighbours, and to about 0.03 electron. In our tests an imbalance of under 0.2 electron followed the gradient poorly.", "The gradient at Pd1 and Pd2 is what is left of large parts that cancel. In our repeats of gradients over 0.3 × 10²¹ V/m² that passed our other checks, our DFT code's and VASP's sizes differed by over a quarter at 3 of 36 sites of Pd and 12 of 55 of Pt.", "At Pd1, Pd2 and Zn, a coarser mesh of k-points may change the gradient by up to a quarter, or by 0.04 × 10²¹ V/m² where it is small."]}, "run_times": {"this_property": ["Our DFT code, r²SCAN single point with electric field gradients (6 atoms, 5,808 k-points): 14 s on 16 vCPUs (AMD EPYC).", "Our DFT code, r²SCAN single point with electric field gradients (6 atoms, 2,304 k-points): 21 s on 4 vCPUs (AMD EPYC).", "Our DFT code, r²SCAN single point (6 atoms, 1,152 k-points): 17 s on 4 vCPUs (AMD EPYC).", "Together these used 6.3 vCPU-minutes."]}}